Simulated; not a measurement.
{"formula": "Ra2CdO2Cl2", "space_group": "C2/m", "property": "spin–orbit splittings at the band edges", "method": {"name": "r²SCAN with spin–orbit coupling", "program": "dft", "known_error": "In our tests on 11 semiconductors with no atom heavier than tellurium, r²SCAN's split-off energies were typically 5% under the measured ones (in Carrier and Wei, arXiv:cond-mat/0403409), while its gaps are usually too narrow, and its spin splittings have had only one test against measurement (Sakano et al., arXiv:1205.3005)."}, "notes": ["The bands, and so the gap, were made self-consistent with spin–orbit coupling, with no atom moved.", "The crystal has an inversion, which with time reversal keeps every level twofold, so no band's spins are split.", "Coordinates of k are in the reciprocal axes of the conventional cell.", "The remaining notes are on the crystal's structure and ground state.", "Nearly all the compounds of Ra from which the hull is built are copies of like elements' compounds, so a missing competing phase is likelier than usual.", "The gap in r²SCAN+rVV10 is typically 20 to 30% too narrow, by our tests."], "structure": {"cell": {"a": 12.358, "b": 4.261, "c": 7.819, "beta": 120.85}, "sites": [["Ra", "4i", 0.1905, 0, 0.7403], ["Cd", "2a", 0, 0, 0], ["O", "4i", 0.1812, 0, 0.0716], ["Cl", "4i", 0.4394, 0, 0.6684]], "relaxed_in": "r²SCAN+rVV10", "starting_structure": "a guess, made by putting other elements into another crystal's structure, with its cell estimated from like compounds, by learned potentials and a fit to DFT's volumes"}, "values": {"r²SCAN_gap_without_the_coupling_eV": 3.59, "r²SCAN_gap_with_the_coupling_eV": 3.52, "valence_top_at": "zone-boundary point k = (0.5, 0.5, 0)", "conduction_bottom_at": "Γ", "valence_spin_splitting_meV": 0, "valence_spin_splitting_coefficient_α_eV_Å": 0, "conduction_spin_splitting_meV": 0, "conduction_spin_splitting_coefficient_α_eV_Å": 0}, "ground_state": {"method": "r²SCAN+rVV10", "program": "dft", "energy_above_hull_meV_per_atom": 23, "magnetic_order": "none"}, "notes_on_the_results": {"notes": ["Without the coupling, neither edge is a threefold level that lies clear of the other bands, so no split-off energy is given."]}, "run_times": {"this_property": ["r²SCAN single point, 2 runs (7 atoms): 8 s (60 k-points) and 22 s (225 k-points) on 4 vCPUs (Intel Xeon).", "r²SCAN single point with band energies, 2 runs (7 atoms, 60 k-points): 14 s (bands at 42 k-points) and 15 s (bands at 106 k-points) on 4 vCPUs (Intel Xeon).", "r²SCAN+SOC single point with band energies (7 atoms, 60 k-points, with a search for the band edges over many further k-points): 2.3 min on 16 vCPUs (Intel Xeon).", "Together these used 40 vCPU-minutes."]}}